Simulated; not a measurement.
{"formula": "Rb4Y3NpS8", "space_group": "R-3m", "property": "Mössbauer parameters", "of": {"nucleus": "237Np"}, "method": {"name": "r²SCAN+rVV10", "program": "dft", "known_error": "In our tests its isomer shifts missed 6 measured ones by 6 mm/s on average, of a range of 92."}, "notes": ["The parameters are for atoms at rest. They are calculated with harder PAW data than usual. Velocities are for the γ ray of 59.54 keV. The coupling is eQVzz, for the ground level's tabulated quadrupole moment Q of +3886 mb (Stone, IAEA, INDC(NDS)-0833, 2021).", "The isomer shift is against NpAl₂, from the density at the nucleus by a straight line that is fitted to the measured shifts of 6 sites. So few sites, of which only one is in a metal, make the known error itself unsure. The one of Np(VI) was missed by 16 mm/s when it was left out of the fit. We haven't compared this nucleus's calculated couplings with measured ones.", "Spin–orbit coupling is left out, which can move the gradients at and beside Np. In our tests it moved some heavy elements' by next to nothing, and Bi's in Bi₂Se₃ by over half.", "The gradients are those of the magnetic state, whose order, uneven filling of the orbitals or slight distortion can give a site a gradient or an asymmetry that the structure's symmetry forbids.", "The remaining notes are on the crystal's structure and ground state.", "A partly filled 5f shell has several states in r²SCAN, and a calculation can end in one that is up to 0.1 eV per atom above the lowest, with another gap and another ranking of the magnetic orders.", "The ground state's moments on neptunium are the spins alone, without the orbital moments that spin–orbit coupling brings. The real moments on neptunium, and their order, may be quite different, or they may vanish.", "r²SCAN puts the filled 5f levels of neptunium too high and the empty ones too low, so the real gap may be much wider than r²SCAN's.", "With spin–orbit coupling a gap in r²SCAN+rVV10 is usually too narrow, so it needn't be nearer the real one than the gap without.", "r²SCAN+rVV10 can choose the wrong magnetic order, or give one to a crystal that really has none."], "caution": "The crystal's structure or ground state is in some doubt; see the notes after the results.", "values": {"sites": {"Np": {"isomer_shift_mm_per_s": 21, "quadrupole_coupling_mm_per_s": null}}}, "structure": {"cell": {"a": 8.16, "c": 22.809}, "sites": [["Rb", "3a", 0, 0, 0], ["Rb", "9e", 0.5, 0, 0], ["Y", "9d", 0.5, 0, 0.5], ["Np", "3b", 0, 0, 0.5], ["S", "6c", 0, 0, 0.2312], ["S", "18h", 0.1637, 0.8363, 0.1018]], "relaxed_in": "r²SCAN+rVV10", "starting_structure": "a calculated one from the Alexandria database"}, "ground_state": {"method": "r²SCAN+rVV10", "program": "dft", "energy_above_hull_meV_per_atom": 2, "magnetic_order": "ferromagnetic", "kind_of_order_is_decided_in_this_method": false}, "notes_on_the_results": {"notes": ["At Np the calculation gives a quadrupole coupling eQVzz of +35.16 mm/s, from Vzz = +18.0 along c and η = 0, with Vzz in 10²¹ V/m².", "No quadrupole coupling is given as a value, since the f shell may be partly filled, and this calculation can't be relied on for which of its orbitals are filled.", "No hyperfine field is given, since at Np it usually comes mostly from the 5f electrons' orbital moment, which needs spin–orbit coupling.", "The remaining notes are on the crystal's structure and ground state.", "The magnetic order is undecided, since the lowest states are too close to rank with confidence.", "The gap depends on the order: in r²SCAN+rVV10 and on the same k-points, another state, with opposed spins and no net moment, has a gap that is 0.09 eV wider."]}, "run_times": {"this_property": ["r²SCAN+rVV10 single point with electric field gradients (16 atoms, 98 k-points, spin-polarised, 800 eV cutoff): 3.4 min on 16 vCPUs (Intel Xeon)."]}}